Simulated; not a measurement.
{"material": "amorphous Al₀.₇Ti₀.₃O₁.₆₅ on GaN", "family": "amorphous insulators on GaN and silicon carbide", "design": {"channel": "GaN", "host": "Al", "guest": "Ti", "share": 0.3, "nitrogen": 0}, "what": "one periodic stack of amorphous Al₀.₇Ti₀.₃O₁.₆₅ and GaN(0001), with two interfaces", "formula": "Al32Ga120Ti14H18N120O85", "method": "Quenched from the melt with the learned potential PET-MAD, and partly relaxed in r²SCAN with the channel's inner planes held. The barriers use this stack's line-up, HSE06 edges for the channel, and dielectric-dependent PBE0 edges for the vibrating glass. The channel is two mirrored halves, whose backs are capped with hydrogen and face each other across a gap.", "check_against_measurements": {"summary": "Barriers for holes were compared with 18 photoemission values from three groups, mostly of simple oxides on GaN. A change of insulator within one group's values was 0.63 eV off, against 1.03 eV for predicting no change, but among the metal oxides alone it was hardly better than predicting no change. Barriers for electrons failed the same check (1.6 eV off, no better than no change), and oxynitrides, the interface's own dipole and the other properties are unchecked.", "properties": {"barrier for holes": {"bar": "missed, with an error in a change of 0.63 eV, where 0.5 was allowed and predicting no change gives 1.03", "least_change_taken_as_resolved": "0.65 eV"}}, "failed": {"barrier for electrons": "an error in a change of 1.63 eV, against a bar of 0.50 and 1.60 for predicting no change"}}, "known_limit": "Against 12 measured cases on GaN and SiC, ten of this method's conduction edges were within about 0.8 eV, as often high as low. MgO's was about 3 eV too low, and that of an oxide of Al and Ti 1.5 eV too high. So a change in the barrier for electrons between insulators was no better than predicting none.", "caveats": ["By our own rule, a cell is partly crystallised if its cations' strongest Bragg peak is over half a perfect crystal's. Glassy ones have 0.15 to 0.4 of it, and some lie between.", "The hybrid's gaps of these glasses can miss those of real films by about 2 eV either way. Silica's is 9.9 eV against a measured 8.9 (Afanas'ev and Stesmans, 2000), and MgO's barriers on GaN are 2.3 eV for holes and 0.1 for electrons, against a measured 1.2 and 2.8 (Supardan and colleagues, 2019)."], "why_null": "On GaN, this method put the conduction edge about 3 eV too low for MgO, and 1.5 eV too high for an oxide of Al and Ti, so it gives no barrier for electrons for insulators like those.", "against_photoemission": "This very pair wasn't compared. In the check's Al₀.₆₄Ti₀.₃₆O₁.₆₈ on GaN, the insulator's conduction edge over the channel's valence edge is 1.55 eV above one group's measured value, and the barrier for holes is 0.66 eV above one group's measured value. This design may miss by another amount.", "quench_ps": 13.8, "partly_crystallised": false, "strongest_bragg_peak_of_the_cations": 0.221, "barriers_ev": {"electrons": null, "holes": 1.238}, "r2scan_gap_at_one_k_point_ev": 2.236, "largest_force_left_ev_angstrom": 0.131, "structure_from_learned_potential": {"lattice_angstrom": [[9.567, 5.524, 0.0], [-9.567, 5.524, 0.0], [0.0, 0.0, 45.504]], "sites_fractional": [["Ga", 0.0014, 0.5007, 0.615], ["Ga", 0.1693, 0.8306, 0.615], ["Ga", 0.0045, 0.0083, 0.6223], ["Ga", 0.1671, 0.3347, 0.6144], ["Ga", 0.3433, 0.6652, 0.6157], ["Ga", 0.3364, 0.1601, 0.616], ["Ga", 0.4986, 0.4879, 0.6153], ["Ga", 0.67, 0.8298, 0.617], ["Ga", 0.5007, 0.9903, 0.6157], ["Ga", 0.6693, 0.3363, 0.6155], ["Ga", 0.8351, 0.6677, 0.615], ["Ga", 0.8346, 0.1722, 0.6203], ["N", 0.1724, 0.6631, 0.6025], ["N", 0.3364, 0.9949, 0.6013], ["N", 0.1696, 0.1659, 0.6042], ["N", 0.3365, 0.4969, 0.6009], ["N", 0.5072, 0.8306, 0.6011], ["N", 0.5005, 0.3255, 0.6007], ["N", 0.6646, 0.6612, 0.6027], ["N", 0.8364, 0.004, 0.6056], ["N", 0.6667, 0.1648, 0.6044], ["N", 0.8365, 0.502, 0.6014], ["N", 0.0028, 0.8397, 0.6041], ["N", 0.9969, 0.331, 0.6023], ["Ga", 0.1678, 0.6661, 0.5594], ["Ga", 0.3342, 0.9997, 0.559], ["Ga", 0.1666, 0.1656, 0.5603], ["Ga", 0.3339, 0.4999, 0.5589], ["Ga", 0.501, 0.8329, 0.5589], ["Ga", 0.4998, 0.3322, 0.5587], ["Ga", 0.6658, 0.666, 0.5595], ["Ga", 0.8346, 0.0014, 0.5612], ["Ga", 0.6671, 0.1663, 0.5603], ["Ga", 0.8336, 0.5002, 0.5588], ["Ga", 0.0007, 0.8356, 0.5603], ["Ga", 0.9987, 0.3324, 0.5594], ["N", 0.0, 0.5, 0.5455], ["N", 0.1667, 0.8333, 0.5455], ["N", 0.0, 0.0, 0.5455], ["N", 0.1667, 0.3333, 0.5455], ["N", 0.3333, 0.6667, 0.5455], ["N", 0.3333, 0.1667, 0.5455], ["N", 0.5, 0.5, 0.5455], ["N", 0.6667, 0.8333, 0.5455], ["N", 0.5, 0.0, 0.5455], ["N", 0.6667, 0.3333, 0.5455], ["N", 0.8333, 0.6667, 0.5455], ["N", 0.8333, 0.1667, 0.5455], ["Ga", 0.0, 0.5, 0.5024], ["Ga", 0.1667, 0.8333, 0.5024], ["Ga", 0.0, 0.0, 0.5024], ["Ga", 0.1667, 0.3333, 0.5024], ["Ga", 0.3333, 0.6667, 0.5024], ["Ga", 0.3333, 0.1667, 0.5024], ["Ga", 0.5, 0.5, 0.5024], ["Ga", 0.6667, 0.8333, 0.5024], ["Ga", 0.5, 0.0, 0.5024], ["Ga", 0.6667, 0.3333, 0.5024], ["Ga", 0.8333, 0.6667, 0.5024], ["Ga", 0.8333, 0.1667, 0.5024], ["N", 0.1667, 0.6667, 0.4884], ["N", 0.3333, 1.0, 0.4884], ["N", 0.1667, 0.1667, 0.4884], ["N", 0.3333, 0.5, 0.4884], ["N", 0.5, 0.8333, 0.4884], ["N", 0.5, 0.3333, 0.4884], ["N", 0.6667, 0.6667, 0.4884], ["N", 0.8333, 1.0, 0.4884], ["N", 0.6667, 0.1667, 0.4884], ["N", 0.8333, 0.5, 0.4884], ["N", 0.0, 0.8333, 0.4884], ["N", 1.0, 0.3333, 0.4884], ["Ga", 0.1667, 0.6667, 0.4454], ["Ga", 0.3333, 1.0, 0.4454], ["Ga", 0.1667, 0.1667, 0.4454], ["Ga", 0.3333, 0.5, 0.4454], ["Ga", 0.5, 0.8333, 0.4454], ["Ga", 0.5, 0.3333, 0.4454], ["Ga", 0.6667, 0.6667, 0.4454], ["Ga", 0.8333, 1.0, 0.4454], ["Ga", 0.6667, 0.1667, 0.4454], ["Ga", 0.8333, 0.5, 0.4454], ["Ga", 0.0, 0.8333, 0.4454], ["Ga", 1.0, 0.3333, 0.4454], ["N", 0.0, 0.5, 0.4313], ["N", 0.1667, 0.8333, 0.4313], ["N", 0.0, 0.0, 0.4313], ["N", 0.1667, 0.3333, 0.4313], ["N", 0.3333, 0.6667, 0.4313], ["N", 0.3333, 0.1667, 0.4313], ["N", 0.5, 0.5, 0.4313], ["N", 0.6667, 0.8333, 0.4313], ["N", 0.5, 0.0, 0.4313], ["N", 0.6667, 0.3333, 0.4313], ["N", 0.8333, 0.6667, 0.4313], ["N", 0.8333, 0.1667, 0.4313], ["Ga", 0.0, 0.5, 0.3883], ["Ga", 0.1667, 0.8333, 0.3883], ["Ga", 0.0, 0.0, 0.3883], ["Ga", 0.1667, 0.3333, 0.3883], ["Ga", 0.3333, 0.6667, 0.3883], ["Ga", 0.3333, 0.1667, 0.3883], ["Ga", 0.5, 0.5, 0.3883], ["Ga", 0.6667, 0.8333, 0.3883], ["Ga", 0.5, 0.0, 0.3883], ["Ga", 0.6667, 0.3333, 0.3883], ["Ga", 0.8333, 0.6667, 0.3883], ["Ga", 0.8333, 0.1667, 0.3883], ["N", 0.1667, 0.6667, 0.3742], ["N", 0.3333, 1.0, 0.3742], ["N", 0.1667, 0.1667, 0.3742], ["N", 0.3333, 0.5, 0.3742], ["N", 0.5, 0.8333, 0.3742], ["N", 0.5, 0.3333, 0.3742], ["N", 0.6667, 0.6667, 0.3742], ["N", 0.8333, 1.0, 0.3742], ["N", 0.6667, 0.1667, 0.3742], ["N", 0.8333, 0.5, 0.3742], ["N", 0.0, 0.8333, 0.3742], ["N", 1.0, 0.3333, 0.3742], ["H", 0.3333, 1.0, 0.3518], ["H", 0.1667, 0.1667, 0.3518], ["H", 0.3333, 0.5, 0.3518], ["H", 0.5, 0.8333, 0.3518], ["H", 0.6667, 0.6667, 0.3518], ["H", 0.6667, 0.1667, 0.3518], ["H", 0.8333, 0.5, 0.3518], ["H", 0.0, 0.8333, 0.3518], ["H", 1.0, 0.3333, 0.3518], ["Ga", 0.0016, 0.4999, 0.0002], ["Ga", 0.1622, 0.8308, 0.9988], ["Ga", 0.997, 0.9953, 0.9993], ["Ga", 0.1611, 0.3306, 0.0011], ["Ga", 0.328, 0.6668, 0.9979], ["Ga", 0.3316, 0.1665, 0.0024], ["Ga", 0.4969, 0.5025, 0.9994], ["Ga", 0.6624, 0.8309, 0.9988], ["Ga", 0.4986, 0.0017, 0.0004], ["Ga", 0.6663, 0.335, 0.0008], ["Ga", 0.8309, 0.6686, 0.0018], ["Ga", 0.8295, 0.1673, 0.9994], ["N", 0.1657, 0.668, 0.0141], ["N", 0.3276, 0.9969, 0.0139], ["N", 0.1629, 0.164, 0.014], ["N", 0.3287, 0.4998, 0.0129], ["N", 0.4956, 0.8332, 0.0134], ["N", 0.4979, 0.3349, 0.0145], ["N", 0.6638, 0.6672, 0.015], ["N", 0.8315, 0.9985, 0.0125], ["N", 0.664, 0.168, 0.0148], ["N", 0.834, 0.5006, 0.0136], ["N", 0.9987, 0.8328, 0.0145], ["N", 0.9983, 0.3333, 0.0152], ["Ga", 0.1672, 0.6671, 0.0567], ["Ga", 0.3324, 0.9988, 0.057], ["Ga", 0.1657, 0.1661, 0.0572], ["Ga", 0.333, 0.5006, 0.0564], ["Ga", 0.4993, 0.833, 0.0564], ["Ga", 0.5002, 0.3342, 0.0572], ["Ga", 0.6661, 0.6671, 0.0572], ["Ga", 0.833, 0.9997, 0.0562], ["Ga", 0.6666, 0.1669, 0.0572], ["Ga", 0.8339, 0.4999, 0.057], ["Ga", 0.0005, 0.8337, 0.0572], ["Ga", 0.9996, 0.3333, 0.0573], ["N", 0.0, 0.5, 0.0711], ["N", 0.1667, 0.8333, 0.0711], ["N", 0.0, 0.0, 0.0711], ["N", 0.1667, 0.3333, 0.0711], ["N", 0.3333, 0.6667, 0.0711], ["N", 0.3333, 0.1667, 0.0711], ["N", 0.5, 0.5, 0.0711], ["N", 0.6667, 0.8333, 0.0711], ["N", 0.5, 0.0, 0.0711], ["N", 0.6667, 0.3333, 0.0711], ["N", 0.8333, 0.6667, 0.0711], ["N", 0.8333, 0.1667, 0.0711], ["Ga", 0.0, 0.5, 0.1142], ["Ga", 0.1667, 0.8333, 0.1142], ["Ga", 0.0, 0.0, 0.1142], ["Ga", 0.1667, 0.3333, 0.1142], ["Ga", 0.3333, 0.6667, 0.1142], ["Ga", 0.3333, 0.1667, 0.1142], ["Ga", 0.5, 0.5, 0.1142], ["Ga", 0.6667, 0.8333, 0.1142], ["Ga", 0.5, 0.0, 0.1142], ["Ga", 0.6667, 0.3333, 0.1142], ["Ga", 0.8333, 0.6667, 0.1142], ["Ga", 0.8333, 0.1667, 0.1142], ["N", 0.1667, 0.6667, 0.1282], ["N", 0.3333, 1.0, 0.1282], ["N", 0.1667, 0.1667, 0.1282], ["N", 0.3333, 0.5, 0.1282], ["N", 0.5, 0.8333, 0.1282], ["N", 0.5, 0.3333, 0.1282], ["N", 0.6667, 0.6667, 0.1282], ["N", 0.8333, 1.0, 0.1282], ["N", 0.6667, 0.1667, 0.1282], ["N", 0.8333, 0.5, 0.1282], ["N", 0.0, 0.8333, 0.1282], ["N", 1.0, 0.3333, 0.1282], ["Ga", 0.1667, 0.6667, 0.1712], ["Ga", 0.3333, 1.0, 0.1712], ["Ga", 0.1667, 0.1667, 0.1712], ["Ga", 0.3333, 0.5, 0.1712], ["Ga", 0.5, 0.8333, 0.1712], ["Ga", 0.5, 0.3333, 0.1712], ["Ga", 0.6667, 0.6667, 0.1712], ["Ga", 0.8333, 1.0, 0.1712], ["Ga", 0.6667, 0.1667, 0.1712], ["Ga", 0.8333, 0.5, 0.1712], ["Ga", 0.0, 0.8333, 0.1712], ["Ga", 1.0, 0.3333, 0.1712], ["N", 0.0, 0.5, 0.1853], ["N", 0.1667, 0.8333, 0.1853], ["N", 0.0, 0.0, 0.1853], ["N", 0.1667, 0.3333, 0.1853], ["N", 0.3333, 0.6667, 0.1853], ["N", 0.3333, 0.1667, 0.1853], ["N", 0.5, 0.5, 0.1853], ["N", 0.6667, 0.8333, 0.1853], ["N", 0.5, 0.0, 0.1853], ["N", 0.6667, 0.3333, 0.1853], ["N", 0.8333, 0.6667, 0.1853], ["N", 0.8333, 0.1667, 0.1853], ["Ga", 0.0, 0.5, 0.2283], ["Ga", 0.1667, 0.8333, 0.2283], ["Ga", 0.0, 0.0, 0.2283], ["Ga", 0.1667, 0.3333, 0.2283], ["Ga", 0.3333, 0.6667, 0.2283], ["Ga", 0.3333, 0.1667, 0.2283], ["Ga", 0.5, 0.5, 0.2283], ["Ga", 0.6667, 0.8333, 0.2283], ["Ga", 0.5, 0.0, 0.2283], ["Ga", 0.6667, 0.3333, 0.2283], ["Ga", 0.8333, 0.6667, 0.2283], ["Ga", 0.8333, 0.1667, 0.2283], ["N", 0.1667, 0.6667, 0.2424], ["N", 0.3333, 1.0, 0.2424], ["N", 0.1667, 0.1667, 0.2424], ["N", 0.3333, 0.5, 0.2424], ["N", 0.5, 0.8333, 0.2424], ["N", 0.5, 0.3333, 0.2424], ["N", 0.6667, 0.6667, 0.2424], ["N", 0.8333, 1.0, 0.2424], ["N", 0.6667, 0.1667, 0.2424], ["N", 0.8333, 0.5, 0.2424], ["N", 0.0, 0.8333, 0.2424], ["N", 1.0, 0.3333, 0.2424], ["H", 0.3333, 1.0, 0.2648], ["H", 0.1667, 0.1667, 0.2648], ["H", 0.3333, 0.5, 0.2648], ["H", 0.5, 0.8333, 0.2648], ["H", 0.6667, 0.6667, 0.2648], ["H", 0.6667, 0.1667, 0.2648], ["H", 0.8333, 0.5, 0.2648], ["H", 0.0, 0.8333, 0.2648], ["H", 1.0, 0.3333, 0.2648], ["O", 0.9843, 0.5088, 0.6564], ["O", 0.1268, 0.7957, 0.9586], ["Ti", 0.9423, 0.8795, 0.8663], ["Al", 0.2118, 0.3488, 0.7884], ["O", 0.0868, 0.8178, 0.8576], ["O", 0.6778, 0.8203, 0.6586], ["O", 0.1701, 0.1175, 0.7233], ["O", 0.7717, 0.4461, 0.8166], ["Al", 0.0068, 0.6517, 0.8797], ["O", 0.6377, 0.2495, 0.8515], ["O", 0.0225, 0.071, 0.8589], ["O", 0.2226, 0.3999, 0.8699], ["Al", 0.9853, 0.156, 0.8245], ["O", 0.196, 0.1821, 0.9059], ["Ti", 0.3463, 0.3371, 0.7325], ["O", 0.9493, 0.2682, 0.8467], ["O", 0.5072, 0.0639, 0.806], ["O", 0.9744, 0.4915, 0.8622], ["Ti", 0.6478, 0.6274, 0.7405], ["O", 0.3292, 0.1666, 0.854], ["O", 0.0222, 0.247, 0.7865], ["O", 0.1799, 0.2369, 0.8235], ["O", 0.8287, 0.6643, 0.6557], ["O", 0.3752, 0.7112, 0.8569], ["O", 0.332, 0.1785, 0.9599], ["Al", 0.3827, 0.5591, 0.8673], ["O", 0.1568, 0.5558, 0.6956], ["Al", 0.5291, 0.8207, 0.6777], ["O", 0.8361, 0.2041, 0.9613], ["O", 0.6861, 0.7983, 0.7495], ["O", 0.9749, 0.6472, 0.9181], ["Al", 0.5027, 0.4937, 0.8118], ["O", 0.6442, 0.3595, 0.9596], ["O", 0.8215, 0.6732, 0.961], ["O", 0.1694, 0.388, 0.6532], ["O", 0.3675, 0.1346, 0.6554], ["O", 0.4833, 0.9347, 0.6557], ["O", 0.0982, 0.8616, 0.747], ["Al", 0.7152, 0.9624, 0.7381], ["Al", 0.1294, 0.655, 0.9374], ["O", 0.49, 0.6216, 0.9], ["Al", 0.3627, 0.8108, 0.8872], ["O", 0.455, 0.3058, 0.7099], ["O", 0.8312, 0.6361, 0.862], ["Al", 0.1998, 0.2152, 0.8667], ["O", 0.9458, 0.8596, 0.9053], ["Ti", 0.1644, 0.1567, 0.9429], ["O", 0.6615, 0.9783, 0.7011], ["Ti", 0.4867, 0.7202, 0.9357], ["O", 0.414, 0.9603, 0.8638], ["Al", 0.5233, 0.0904, 0.7667], ["Ti", 0.7131, 0.1718, 0.6938], ["O", 0.6525, 0.6213, 0.7011], ["Al", 0.8322, 0.3404, 0.84], ["O", 0.037, 0.498, 0.9601], ["Al", 0.6863, 0.0436, 0.8022], ["O", 0.5163, 0.5263, 0.9597], ["O", 0.6702, 0.6485, 0.8057], ["Ti", 0.8365, 0.6358, 0.8187], ["Al", 0.7731, 0.7574, 0.6789], ["O", 0.6262, 0.2761, 0.7664], ["O", 0.2791, 0.8581, 0.7027], ["Al", 0.4727, 0.1465, 0.8679], ["O", 0.8271, 0.014, 0.8111], ["Al", 0.2026, 0.0462, 0.7597], ["Ti", 0.4193, 0.8644, 0.8291], ["Al", 0.14, 0.7035, 0.6829], ["O", 0.5809, 0.8637, 0.8165], ["Al", 0.2518, 0.8473, 0.7408], ["O", 0.6327, 0.8167, 0.9593], ["O", 0.4442, 0.7183, 0.7098], ["Al", 0.8372, 0.5201, 0.6742], ["Al", 0.0339, 0.3828, 0.6759], ["O", 0.2729, 0.228, 0.7719], ["Al", 0.9466, 0.7495, 0.7274], ["O", 0.7358, 0.808, 0.863], ["O", 0.9787, 0.6615, 0.699], ["O", 0.6698, 0.53, 0.9091], ["O", 0.0298, 0.981, 0.9582], ["O", 0.3215, 0.4443, 0.7047], ["Al", 0.5016, 0.2934, 0.6736], ["O", 0.1967, 0.6916, 0.9001], ["O", 0.2642, 0.8075, 0.811], ["Ti", 0.0117, 0.0763, 0.7033], ["O", 0.4976, 0.0466, 0.9615], ["O", 0.0257, 0.2646, 0.7045], ["Al", 0.3677, 0.9845, 0.6736], ["O", 0.7642, 0.2241, 0.808], ["O", 0.9543, 0.4283, 0.7548], ["O", 0.9023, 0.8614, 0.706], ["O", 0.3153, 0.6697, 0.9566], ["O", 0.9068, 0.8402, 0.8233], ["O", 0.2, 0.8313, 0.6542], ["Ti", 0.6562, 0.621, 0.879], ["Al", 0.9887, 0.3281, 0.9456], ["Ti", 0.4988, 0.1866, 0.9436], ["O", 0.7793, 0.3937, 0.7032], ["O", 0.2495, 0.6966, 0.7506], ["O", 0.8059, 0.5982, 0.7462], ["O", 0.537, 0.1395, 0.6903], ["Al", 0.1229, 0.8402, 0.8181], ["O", 0.7827, 0.2134, 0.7313], ["Al", 0.0534, 0.3887, 0.8742], ["O", 0.8489, 0.2288, 0.6611], ["Ti", 0.9835, 0.2759, 0.7477], ["O", 0.4844, 0.8526, 0.9145], ["O", 0.1949, 0.0073, 0.7999], ["Ti", 0.7874, 0.3973, 0.744], ["Al", 0.6657, 0.5265, 0.9467], ["O", 0.9943, 0.6886, 0.8006], ["O", 0.6711, 0.3795, 0.6551], ["O", 0.4827, 0.1707, 0.9058], ["O", 0.357, 0.0231, 0.7521], ["Al", 0.3036, 0.1815, 0.8141], ["O", 0.0101, 0.0467, 0.6626], ["O", 0.3497, 0.4931, 0.8049], ["Al", 0.6217, 0.2719, 0.8104], ["O", 0.484, 0.3202, 0.8096], ["O", 0.3993, 0.6585, 0.6544], ["Al", 0.7341, 0.8313, 0.8222], ["O", 0.5105, 0.5203, 0.8519], ["Ti", 0.2837, 0.5874, 0.727], ["Al", 0.973, 0.7889, 0.9385], ["O", 0.4479, 0.4196, 0.6539], ["O", 0.6245, 0.0069, 0.7641], ["O", 0.0082, 0.3432, 0.9093], ["O", 0.4845, 0.4853, 0.7545], ["O", 0.196, 0.4065, 0.7509], ["O", 0.902, 0.0691, 0.7386], ["Al", 0.344, 0.4869, 0.668], ["O", 0.1253, 0.2887, 0.96]]}, "structure_after_r2scan": {"lattice_angstrom": [[9.567, 5.524, 0.0], [-9.567, 5.524, 0.0], [0.0, 0.0, 45.504]], "sites_fractional": [["Ga", 0.0024, 0.5022, 0.6154], ["Ga", 0.1701, 0.832, 0.6155], ["Ga", 0.0052, 0.0098, 0.6222], ["Ga", 0.1684, 0.3367, 0.615], ["Ga", 0.344, 0.6665, 0.6162], ["Ga", 0.3376, 0.1618, 0.6164], ["Ga", 0.4993, 0.4894, 0.6158], ["Ga", 0.6703, 0.8309, 0.6174], ["Ga", 0.5012, 0.9918, 0.6161], ["Ga", 0.67, 0.3379, 0.6159], ["Ga", 0.8355, 0.6685, 0.6154], ["Ga", 0.8359, 0.1735, 0.6206], ["N", 0.1732, 0.6646, 0.6026], ["N", 0.337, 0.9964, 0.6015], ["N", 0.171, 0.1681, 0.6043], ["N", 0.3376, 0.4983, 0.6011], ["N", 0.5076, 0.8319, 0.6014], ["N", 0.5013, 0.3272, 0.601], ["N", 0.6653, 0.6626, 0.6029], ["N", 0.8367, 0.0049, 0.6056], ["N", 0.6677, 0.1664, 0.6046], ["N", 0.8374, 0.5032, 0.6016], ["N", 0.0033, 0.8403, 0.6043], ["N", 0.9983, 0.3327, 0.6025], ["Ga", 0.1679, 0.6662, 0.5596], ["Ga", 0.3343, 0.9998, 0.5593], ["Ga", 0.1667, 0.1658, 0.5605], ["Ga", 0.3341, 0.5, 0.5591], ["Ga", 0.5011, 0.833, 0.5592], ["Ga", 0.4999, 0.3323, 0.559], ["Ga", 0.6658, 0.6661, 0.5598], ["Ga", 0.8345, 0.0014, 0.5613], ["Ga", 0.6671, 0.1664, 0.5606], ["Ga", 0.8336, 0.5004, 0.5591], ["Ga", 0.0006, 0.8356, 0.5605], ["Ga", 0.9988, 0.3325, 0.5597], ["N", 0.0, 0.5, 0.5455], ["N", 0.1667, 0.8333, 0.5455], ["N", 0.0, 0.0, 0.5455], ["N", 0.1667, 0.3333, 0.5455], ["N", 0.3333, 0.6667, 0.5455], ["N", 0.3333, 0.1667, 0.5455], ["N", 0.5, 0.5, 0.5455], ["N", 0.6667, 0.8333, 0.5455], ["N", 0.5, 0.0, 0.5455], ["N", 0.6667, 0.3333, 0.5455], ["N", 0.8333, 0.6667, 0.5455], ["N", 0.8333, 0.1667, 0.5455], ["Ga", 0.0, 0.5, 0.5024], ["Ga", 0.1667, 0.8333, 0.5024], ["Ga", 0.0, 0.0, 0.5024], ["Ga", 0.1667, 0.3333, 0.5024], ["Ga", 0.3333, 0.6667, 0.5024], ["Ga", 0.3333, 0.1667, 0.5024], ["Ga", 0.5, 0.5, 0.5024], ["Ga", 0.6667, 0.8333, 0.5024], ["Ga", 0.5, 0.0, 0.5024], ["Ga", 0.6667, 0.3333, 0.5024], ["Ga", 0.8333, 0.6667, 0.5024], ["Ga", 0.8333, 0.1667, 0.5024], ["N", 0.1667, 0.6667, 0.4884], ["N", 0.3333, 1.0, 0.4884], ["N", 0.1667, 0.1667, 0.4884], ["N", 0.3333, 0.5, 0.4884], ["N", 0.5, 0.8333, 0.4884], ["N", 0.5, 0.3333, 0.4884], ["N", 0.6667, 0.6667, 0.4884], ["N", 0.8333, 1.0, 0.4884], ["N", 0.6667, 0.1667, 0.4884], ["N", 0.8333, 0.5, 0.4884], ["N", 0.0, 0.8333, 0.4884], ["N", 1.0, 0.3333, 0.4884], ["Ga", 0.1667, 0.6667, 0.4454], ["Ga", 0.3333, 1.0, 0.4454], ["Ga", 0.1667, 0.1667, 0.4454], ["Ga", 0.3333, 0.5, 0.4454], ["Ga", 0.5, 0.8333, 0.4454], ["Ga", 0.5, 0.3333, 0.4454], ["Ga", 0.6667, 0.6667, 0.4454], ["Ga", 0.8333, 1.0, 0.4454], ["Ga", 0.6667, 0.1667, 0.4454], ["Ga", 0.8333, 0.5, 0.4454], ["Ga", 0.0, 0.8333, 0.4454], ["Ga", 1.0, 0.3333, 0.4454], ["N", 0.0, 0.5, 0.4313], ["N", 0.1667, 0.8333, 0.4313], ["N", 0.0, 0.0, 0.4313], ["N", 0.1667, 0.3333, 0.4313], ["N", 0.3333, 0.6667, 0.4313], ["N", 0.3333, 0.1667, 0.4313], ["N", 0.5, 0.5, 0.4313], ["N", 0.6667, 0.8333, 0.4313], ["N", 0.5, 0.0, 0.4313], ["N", 0.6667, 0.3333, 0.4313], ["N", 0.8333, 0.6667, 0.4313], ["N", 0.8333, 0.1667, 0.4313], ["Ga", 0.0, 0.5, 0.3883], ["Ga", 0.1667, 0.8333, 0.3883], ["Ga", 0.0, 0.0, 0.3883], ["Ga", 0.1667, 0.3333, 0.3883], ["Ga", 0.3333, 0.6667, 0.3883], ["Ga", 0.3333, 0.1667, 0.3883], ["Ga", 0.5, 0.5, 0.3883], ["Ga", 0.6667, 0.8333, 0.3883], ["Ga", 0.5, 0.0, 0.3883], ["Ga", 0.6667, 0.3333, 0.3883], ["Ga", 0.8333, 0.6667, 0.3883], ["Ga", 0.8333, 0.1667, 0.3883], ["N", 0.1667, 0.6667, 0.3742], ["N", 0.3333, 1.0, 0.3742], ["N", 0.1667, 0.1667, 0.3742], ["N", 0.3333, 0.5, 0.3742], ["N", 0.5, 0.8333, 0.3742], ["N", 0.5, 0.3333, 0.3742], ["N", 0.6667, 0.6667, 0.3742], ["N", 0.8333, 1.0, 0.3742], ["N", 0.6667, 0.1667, 0.3742], ["N", 0.8333, 0.5, 0.3742], ["N", 0.0, 0.8333, 0.3742], ["N", 1.0, 0.3333, 0.3742], ["H", 0.3333, 1.0, 0.3518], ["H", 0.1667, 0.1667, 0.3518], ["H", 0.3333, 0.5, 0.3518], ["H", 0.5, 0.8333, 0.3518], ["H", 0.6667, 0.6667, 0.3518], ["H", 0.6667, 0.1667, 0.3518], ["H", 0.8333, 0.5, 0.3518], ["H", 0.0, 0.8333, 0.3518], ["H", 1.0, 0.3333, 0.3518], ["Ga", 0.0014, 0.5007, 0.0001], ["Ga", 0.1612, 0.8311, 0.9988], ["Ga", 0.9969, 0.9961, 0.9992], ["Ga", 0.1612, 0.3317, 0.001], ["Ga", 0.3277, 0.6681, 0.9976], ["Ga", 0.3317, 0.168, 0.0022], ["Ga", 0.4966, 0.5036, 0.9993], ["Ga", 0.6611, 0.8319, 0.9985], ["Ga", 0.4977, 0.0036, 0.0001], ["Ga", 0.6661, 0.3362, 0.0006], ["Ga", 0.8301, 0.6698, 0.0018], ["Ga", 0.8292, 0.1684, 0.9991], ["N", 0.1655, 0.6686, 0.014], ["N", 0.3266, 0.9979, 0.0138], ["N", 0.1628, 0.165, 0.014], ["N", 0.3286, 0.5012, 0.0128], ["N", 0.4949, 0.8348, 0.0131], ["N", 0.498, 0.3361, 0.0144], ["N", 0.6633, 0.6687, 0.0149], ["N", 0.8309, 0.9994, 0.0123], ["N", 0.6638, 0.1693, 0.0146], ["N", 0.8339, 0.5019, 0.0134], ["N", 0.9981, 0.8335, 0.0145], ["N", 0.9982, 0.3341, 0.015], ["Ga", 0.1671, 0.6671, 0.0566], ["Ga", 0.3323, 0.9988, 0.0568], ["Ga", 0.1657, 0.1662, 0.0571], ["Ga", 0.3329, 0.5006, 0.0563], ["Ga", 0.4992, 0.8331, 0.0562], ["Ga", 0.5002, 0.3343, 0.0571], ["Ga", 0.6661, 0.6672, 0.0571], ["Ga", 0.8329, 0.9997, 0.056], ["Ga", 0.6666, 0.167, 0.057], ["Ga", 0.8339, 0.5001, 0.0568], ["Ga", 0.0004, 0.8337, 0.0571], ["Ga", 0.9996, 0.3334, 0.0572], ["N", 0.0, 0.5, 0.0711], ["N", 0.1667, 0.8333, 0.0711], ["N", 0.0, 0.0, 0.0711], ["N", 0.1667, 0.3333, 0.0711], ["N", 0.3333, 0.6667, 0.0711], ["N", 0.3333, 0.1667, 0.0711], ["N", 0.5, 0.5, 0.0711], ["N", 0.6667, 0.8333, 0.0711], ["N", 0.5, 0.0, 0.0711], ["N", 0.6667, 0.3333, 0.0711], ["N", 0.8333, 0.6667, 0.0711], ["N", 0.8333, 0.1667, 0.0711], ["Ga", 0.0, 0.5, 0.1142], ["Ga", 0.1667, 0.8333, 0.1142], ["Ga", 0.0, 0.0, 0.1142], ["Ga", 0.1667, 0.3333, 0.1142], ["Ga", 0.3333, 0.6667, 0.1142], ["Ga", 0.3333, 0.1667, 0.1142], ["Ga", 0.5, 0.5, 0.1142], ["Ga", 0.6667, 0.8333, 0.1142], ["Ga", 0.5, 0.0, 0.1142], ["Ga", 0.6667, 0.3333, 0.1142], ["Ga", 0.8333, 0.6667, 0.1142], ["Ga", 0.8333, 0.1667, 0.1142], ["N", 0.1667, 0.6667, 0.1282], ["N", 0.3333, 1.0, 0.1282], ["N", 0.1667, 0.1667, 0.1282], ["N", 0.3333, 0.5, 0.1282], ["N", 0.5, 0.8333, 0.1282], ["N", 0.5, 0.3333, 0.1282], ["N", 0.6667, 0.6667, 0.1282], ["N", 0.8333, 1.0, 0.1282], ["N", 0.6667, 0.1667, 0.1282], ["N", 0.8333, 0.5, 0.1282], ["N", 0.0, 0.8333, 0.1282], ["N", 1.0, 0.3333, 0.1282], ["Ga", 0.1667, 0.6667, 0.1712], ["Ga", 0.3333, 1.0, 0.1712], ["Ga", 0.1667, 0.1667, 0.1712], ["Ga", 0.3333, 0.5, 0.1712], ["Ga", 0.5, 0.8333, 0.1712], ["Ga", 0.5, 0.3333, 0.1712], ["Ga", 0.6667, 0.6667, 0.1712], ["Ga", 0.8333, 1.0, 0.1712], ["Ga", 0.6667, 0.1667, 0.1712], ["Ga", 0.8333, 0.5, 0.1712], ["Ga", 0.0, 0.8333, 0.1712], ["Ga", 1.0, 0.3333, 0.1712], ["N", 0.0, 0.5, 0.1853], ["N", 0.1667, 0.8333, 0.1853], ["N", 0.0, 0.0, 0.1853], ["N", 0.1667, 0.3333, 0.1853], ["N", 0.3333, 0.6667, 0.1853], ["N", 0.3333, 0.1667, 0.1853], ["N", 0.5, 0.5, 0.1853], ["N", 0.6667, 0.8333, 0.1853], ["N", 0.5, 0.0, 0.1853], ["N", 0.6667, 0.3333, 0.1853], ["N", 0.8333, 0.6667, 0.1853], ["N", 0.8333, 0.1667, 0.1853], ["Ga", 0.0, 0.5, 0.2283], ["Ga", 0.1667, 0.8333, 0.2283], ["Ga", 0.0, 0.0, 0.2283], ["Ga", 0.1667, 0.3333, 0.2283], ["Ga", 0.3333, 0.6667, 0.2283], ["Ga", 0.3333, 0.1667, 0.2283], ["Ga", 0.5, 0.5, 0.2283], ["Ga", 0.6667, 0.8333, 0.2283], ["Ga", 0.5, 0.0, 0.2283], ["Ga", 0.6667, 0.3333, 0.2283], ["Ga", 0.8333, 0.6667, 0.2283], ["Ga", 0.8333, 0.1667, 0.2283], ["N", 0.1667, 0.6667, 0.2424], ["N", 0.3333, 1.0, 0.2424], ["N", 0.1667, 0.1667, 0.2424], ["N", 0.3333, 0.5, 0.2424], ["N", 0.5, 0.8333, 0.2424], ["N", 0.5, 0.3333, 0.2424], ["N", 0.6667, 0.6667, 0.2424], ["N", 0.8333, 1.0, 0.2424], ["N", 0.6667, 0.1667, 0.2424], ["N", 0.8333, 0.5, 0.2424], ["N", 0.0, 0.8333, 0.2424], ["N", 1.0, 0.3333, 0.2424], ["H", 0.3333, 1.0, 0.2648], ["H", 0.1667, 0.1667, 0.2648], ["H", 0.3333, 0.5, 0.2648], ["H", 0.5, 0.8333, 0.2648], ["H", 0.6667, 0.6667, 0.2648], ["H", 0.6667, 0.1667, 0.2648], ["H", 0.8333, 0.5, 0.2648], ["H", 0.0, 0.8333, 0.2648], ["H", 1.0, 0.3333, 0.2648], ["O", 0.9853, 0.5114, 0.6567], ["O", 0.125, 0.7959, 0.9587], ["Ti", 0.9431, 0.8822, 0.8665], ["Al", 0.2133, 0.3525, 0.7886], ["O", 0.0874, 0.8201, 0.8579], ["O", 0.6782, 0.8218, 0.6589], ["O", 0.1694, 0.1204, 0.7236], ["O", 0.7733, 0.4488, 0.8167], ["Al", 0.007, 0.6537, 0.8798], ["O", 0.6382, 0.2518, 0.8517], ["O", 0.0224, 0.0736, 0.859], ["O", 0.2229, 0.4018, 0.8701], ["Al", 0.9865, 0.1588, 0.8246], ["O", 0.1953, 0.1824, 0.9057], ["Ti", 0.3485, 0.3408, 0.7329], ["O", 0.9494, 0.2697, 0.8468], ["O", 0.5086, 0.0669, 0.806], ["O", 0.9748, 0.4939, 0.8623], ["Ti", 0.649, 0.6286, 0.7407], ["O", 0.33, 0.1691, 0.8541], ["O", 0.0234, 0.2501, 0.7867], ["O", 0.1812, 0.2401, 0.8235], ["O", 0.829, 0.666, 0.6561], ["O", 0.3759, 0.7137, 0.8569], ["O", 0.3307, 0.1813, 0.96], ["Al", 0.3827, 0.5612, 0.867], ["O", 0.1578, 0.559, 0.6961], ["Al", 0.53, 0.8238, 0.678], ["O", 0.8367, 0.2046, 0.961], ["O", 0.6875, 0.7999, 0.7496], ["O", 0.9732, 0.648, 0.9181], ["Al", 0.5049, 0.4968, 0.8119], ["O", 0.6429, 0.3617, 0.9597], ["O", 0.8197, 0.6745, 0.961], ["O", 0.1714, 0.3909, 0.6537], ["O", 0.3696, 0.1376, 0.6558], ["O", 0.4844, 0.9379, 0.656], ["O", 0.0996, 0.8652, 0.7474], ["Al", 0.7159, 0.9637, 0.7383], ["Al", 0.1281, 0.6561, 0.9373], ["O", 0.4898, 0.624, 0.8997], ["Al", 0.3629, 0.8129, 0.8872], ["O", 0.4573, 0.3089, 0.7103], ["O", 0.8318, 0.6387, 0.8622], ["Al", 0.2, 0.2173, 0.8666], ["O", 0.9453, 0.8618, 0.9055], ["Ti", 0.1635, 0.1576, 0.9427], ["O", 0.6629, 0.9811, 0.7014], ["Ti", 0.4859, 0.7224, 0.9353], ["O", 0.4141, 0.9619, 0.8637], ["Al", 0.5246, 0.0926, 0.7667], ["Ti", 0.7148, 0.1749, 0.6942], ["O", 0.6529, 0.6209, 0.7013], ["Al", 0.8331, 0.3427, 0.84], ["O", 0.0362, 0.4989, 0.9599], ["Al", 0.6875, 0.046, 0.8024], ["O", 0.5144, 0.5266, 0.9596], ["O", 0.6723, 0.6513, 0.8058], ["Ti", 0.8385, 0.6382, 0.8188], ["Al", 0.7729, 0.7585, 0.6794], ["O", 0.628, 0.2783, 0.7664], ["O", 0.28, 0.8612, 0.7032], ["Al", 0.4729, 0.1478, 0.8678], ["O", 0.829, 0.017, 0.8111], ["Al", 0.2042, 0.0499, 0.7599], ["Ti", 0.4206, 0.867, 0.8289], ["Al", 0.1411, 0.7066, 0.6835], ["O", 0.5829, 0.8663, 0.8168], ["Al", 0.2526, 0.8502, 0.7413], ["O", 0.6319, 0.817, 0.959], ["O", 0.4457, 0.7226, 0.7101], ["Al", 0.8386, 0.5226, 0.6747], ["Al", 0.0357, 0.386, 0.6762], ["O", 0.2742, 0.2319, 0.772], ["Al", 0.9478, 0.7527, 0.7279], ["O", 0.7366, 0.8115, 0.8629], ["O", 0.9796, 0.665, 0.6994], ["O", 0.6708, 0.5328, 0.9089], ["O", 0.03, 0.9822, 0.9582], ["O", 0.3241, 0.449, 0.7052], ["Al", 0.5036, 0.2963, 0.6741], ["O", 0.1971, 0.6938, 0.9001], ["O", 0.2653, 0.8101, 0.8109], ["Ti", 0.0117, 0.0783, 0.7032], ["O", 0.4941, 0.0486, 0.9614], ["O", 0.0261, 0.2669, 0.7046], ["Al", 0.3691, 0.9874, 0.6742], ["O", 0.7654, 0.2264, 0.8081], ["O", 0.9572, 0.4311, 0.7549], ["O", 0.9016, 0.8631, 0.7065], ["O", 0.3148, 0.6713, 0.9563], ["O", 0.9083, 0.842, 0.8237], ["O", 0.2015, 0.8341, 0.6547], ["Ti", 0.6571, 0.6247, 0.879], ["Al", 0.9891, 0.3294, 0.9454], ["Ti", 0.4972, 0.1896, 0.9434], ["O", 0.7822, 0.3964, 0.7034], ["O", 0.2506, 0.6996, 0.751], ["O", 0.8076, 0.6007, 0.7465], ["O", 0.538, 0.1419, 0.6911], ["Al", 0.1251, 0.8436, 0.8184], ["O", 0.7838, 0.2148, 0.7317], ["Al", 0.0537, 0.3911, 0.8741], ["O", 0.8507, 0.2312, 0.6612], ["Ti", 0.9853, 0.2782, 0.7479], ["O", 0.4838, 0.8562, 0.9147], ["O", 0.1963, 0.0105, 0.8001], ["Ti", 0.7899, 0.3996, 0.7443], ["Al", 0.6641, 0.5281, 0.9464], ["O", 0.997, 0.6919, 0.8009], ["O", 0.6725, 0.3822, 0.6554], ["O", 0.481, 0.1726, 0.9057], ["O", 0.3584, 0.0263, 0.7523], ["Al", 0.3051, 0.1849, 0.8142], ["O", 0.0107, 0.0497, 0.6624], ["O", 0.3523, 0.4967, 0.8049], ["Al", 0.6232, 0.2748, 0.8105], ["O", 0.4854, 0.3232, 0.8097], ["O", 0.4009, 0.6612, 0.6547], ["Al", 0.7362, 0.8342, 0.8221], ["O", 0.5111, 0.5228, 0.852], ["Ti", 0.2859, 0.5915, 0.7275], ["Al", 0.9717, 0.7896, 0.9385], ["O", 0.4489, 0.4218, 0.6544], ["O", 0.6257, 0.0089, 0.7643], ["O", 0.0096, 0.3454, 0.9091], ["O", 0.4859, 0.4877, 0.755], ["O", 0.1972, 0.4093, 0.751], ["O", 0.9026, 0.0705, 0.7385], ["Al", 0.346, 0.4902, 0.6686], ["O", 0.1261, 0.2905, 0.96]]}, "definitions": "The barrier for holes is the channel's valence edge less the insulator's, and that for electrons is the insulator's conduction edge less the channel's. By our own rule, the glass's valence edge passes over one filled level for every 20 anions, which in oxides usually puts it 0.2 to 0.7 eV under the highest, and with nitrogen can put it further. Its conduction edge passes over up to as many empty levels that are spread over fewer than ten atoms.", "run_times": ["r²SCAN and HSE06 on the channel's crystal (4 atoms): 11 s on 16 vCPUs (Intel Xeon).", "melt, quench and vibrations of the glass with PET-MAD, 6 runs (114 atoms): 2,612 to 3,048 s each on 4 vCPUs (AMD EPYC).", "r²SCAN relaxation of the glass in the DFT code, 6 runs (114 atoms): 104 to 600 s each on 16 vCPUs (AMD EPYC, Intel Xeon).", "levels of the glass in the DFT code, once with HSE06 and twice with dielectric-dependent PBE0, 6 runs (114 atoms): 201 to 953 s each on 16 vCPUs (AMD EPYC).", "melt and quench of the insulator on the channel with PET-MAD, 10 runs (299 atoms): 693 to 1,829 s each on 16 vCPUs (AMD EPYC, Intel Xeon).", "r²SCAN relaxation of the stack in the DFT code, 10 runs (389 atoms): 298 to 948 s each on 16 vCPUs (AMD EPYC, Intel Xeon)."]}